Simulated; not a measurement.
{"formula": "Ca7IrN6", "space_group": "Ibam", "property": "refractive index and optical absorption", "method": {"name": "r²SCAN by independent particles, moved to HSE06's gap, without excitons, local fields, phonons or spin–orbit coupling", "program": "dft", "known_error": "We have no test on magnets, and in our tests on 54 other crystals with direct gaps over 1.2 eV, it missed the refractive index measured below the gap by 3% on average."}, "notes": ["Spin–orbit coupling, which is left out, may change the gap and this spectrum.", "The onsets share the error of HSE06's gap. In our one test on a magnet of a 4d or 5d metal HSE06's gap was about 2 eV wider than the measured one, and in 44 magnetic insulators of 3d metals it missed by 0.7 eV on average.", "The remaining notes are on the crystal's structure and ground state.", "With spin–orbit coupling a gap in r²SCAN is usually too narrow, so it needn't be nearer the real one than the gap without.", "The magnetic orders were compared without spin–orbit coupling, which is strong on Ir, and can change which is lowest.", "r²SCAN can choose the wrong magnetic order, or give one to a crystal that really has none."], "caution": "Some of these results are doubtful; see the notes after them.", "structure": {"cell": {"a": 6.366, "b": 11.666, "c": 12.074}, "sites": [["Ca", "4a", 0, 0, 0.25], ["Ca", "8j", 0.2238, 0.0461, 0], ["Ca", "16k", 0.127, 0.2799, 0.1307], ["Ir", "4b", 0.5, 0, 0.25], ["N", "8j", 0.1074, 0.8502, 0], ["N", "16k", 0.203, 0.3828, 0.3032]], "relaxed_in": "r²SCAN", "starting_structure": "a calculated one from the Materials Project"}, "values": {"refractive_index_at_long_wavelengths": 2.88, "electronic_permittivity": 8.32, "refractive_index_at_589_nm": 2.26, "refractive_index_at_589_nm_by_polarisation": {"along a": 1.83, "along b": 2.31, "along c": 2.61}, "birefringence_at_long_wavelengths": 0.767, "birefringence_at_589_nm": 0.773, "abbe_number": null, "onset_of_direct_absorption_at_1_per_μm_eV": 1.27, "onset_above_band_gap_eV": 0.02, "onset_of_direct_absorption_at_10_per_μm_eV": 1.3, "direct_absorption_at_589_nm_per_μm": 9.8, "efficiency_of_an_ideal_solar_cell_0.5_μm_thick_by_direct_absorption_percent": 32.1}, "ground_state": {"method": "r²SCAN", "program": "dft", "energy_above_hull_meV_per_atom": 86, "magnetic_order": "antiferromagnetic"}, "notes_on_the_results": {"notes": ["Every transition is moved up by 0.77 eV, which makes the least direct gap 1.27 eV, as in HSE06. The band gap in HSE06 is 1.25 eV, and without phonons nothing is absorbed between the two.", "The transition across r²SCAN's least direct gap is weak: its Kane energy 2|p|²/m is 0.16 eV, as a mean over polarisations (0.44 along a, 0.03 along b and 0.01 along c). That is summed over the 2 transitions within about 0.03 eV of the lowest. The first transition at that point whose mean Kane energy is 1 eV or more lies 2.79 eV higher. But absorption is strong just above that gap, so the transition across the least direct gap doesn't describe the edge.", "The polarisations' onsets lie close together: their spread, from where one reaches 1 per μm to where all do, is 0.06 eV.", "Up to 8 eV, the mean ε₂, smoothed by 0.1 eV, has peaks of 7.3 at 1.6 eV, 4.5 at 3.3 eV, 6.8 at 4.7 eV and 7.0 at 5.5 eV.", "Light of 589 nm lies above the direct gap, so the index there is the real part of a complex one, which we haven't tested and which can change fast with the wavelength. The mean index rises by 0.8398 from 656 to 486 nm, for an Abbe number of 1.5, which doesn't count, since the crystal absorbs at or near those wavelengths.", "Sunlight (AM1.5G) offers 37.8 mA/cm² above the band gap of 1.25 eV, of which a film 500 nm thick on a mirror, with no reflection at its front, absorbs 36.7. With only the radiative loss of a perfect absorber with that gap, a film's efficiency would be 32.1%. That is as uncertain as the absorption near the edge.", "The shift exceeds the gap that it corrects, so the strength of the absorption near the edge is uncertain. Where that absorption is strong, the index is uncertain too, even at long wavelengths. In a magnet one shift for all transitions is crude, and those within an ion's own shell, which colour many such crystals, are missing. Its magnetic order, with its orbitals, has less symmetry than the given structure, and so adds to any difference between polarisations. Domains, or warmth, would average that part out. If p, d or f levels of Ir form a band edge, spin–orbit coupling mixes them, which can brighten a weak or forbidden transition, though not one that parity forbids.", "The order of its spins splits polarisations that the given structure makes alike, so the spread of the onsets is unsure, and the birefringence may owe something to that order.", "HSE06 can hold up moments and open a false gap in a compound of a 4d or 5d metal that is really a metal, as many ruthenates and molybdates are.", "The remaining notes are on the crystal's structure and ground state.", "In its magnetic order, a distortion shifts atoms by up to 0.01 Å, which is averaged out in the structure that is given.", "The ground state's band edges weren't searched for again with spin–orbit coupling, so its gap with that may be too wide.", "Without a U, the gap in r²SCAN of a compound with moments on an open d shell can be several times too narrow."]}, "run_times": {"this_property": ["HSE06 single point with band energies (56 atoms, 9 k-points, bands at 8 k-points, spin-polarised): 93 s on 32 vCPUs (AMD EPYC).", "r²SCAN single point with independent-particle optics (56 atoms, 45 k-points, 577 bands, k·p interpolation between the k-points, spin-polarised): 5.1 min on 16 vCPUs (AMD EPYC).", "r²SCAN single point with independent-particle optics (56 atoms, 45 k-points, 1 k-point for the optics, 233 empty bands, spin-polarised): 97 s on 16 vCPUs (AMD EPYC).", "Together these used 2.6 vCPU-hours."]}}